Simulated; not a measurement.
{"formula": "CuNiGeS4", "space_group": "Imma", "property": "magnetic ground state among collinear orders", "method": {"name": "r²SCAN", "program": "dft", "known_error": "On metals of V to Ni other than oxides and halides in our tests, it told rightly whether a magnet has a net moment or is an antiferromagnet in 82 of 96, made strong magnets' net moments 14% too large on average, and gave moments to 13 of 22 that have no magnetic order. Its competing phases and elements may have used any of our builds. Put on one zero, their energies agreed within 0.13 meV per atom in nine of ten, but about one magnetic run in fifty ended in another state."}, "notes": ["The moments are spins alone, and a site's is that within a sphere whose radius is about 0.4 of its atom's shortest bond.", "A label such as S1 counts that element's sites, in the structure's order.", "The polarisation is averaged over about 0.1 eV.", "Without a U, r²SCAN can turn an insulating sulfide or selenide with moments into a metal, as r²SCAN did GaV₄S₈ in our tests, though most such metals had no gap in HSE06 either.", "r²SCAN can give a metal moments that are too large, or that the real one lacks, and can choose the wrong order."], "caution": "Some of these results are doubtful; see the notes after them.", "values": {"magnetic_order": "ferromagnetic", "kind_of_order_is_decided_in_this_method": false, "net_moment_μB_per_formula_unit": 1.0, "magnetisation_T": 0.099, "site_moments_μB": {"Cu": -0.04, "Ni": 0.9, "S1": 0.05}, "spin_polarisation_at_fermi_level_percent": 100, "whole_band_gap_of_the_insulating_spin_eV": 0.42, "list_of_orders": [{"order": "parallel spins", "energy_meV_per_magnetic_atom": 0}, {"order": "spins opposed in none of the Ni–Ni pairs at 3.48 Å, half at 5.95 Å and all at 7.01 Å", "energy_meV_per_magnetic_atom": 2.8}, {"order": "spins opposed in none of the Ni–Ni pairs at 3.48 Å, half at 5.95 Å and none at 7.01 Å", "energy_meV_per_magnetic_atom": 13.7}, {"order": "spins opposed in half of the Ni–Ni pairs at 3.48 Å, half at 5.95 Å and none at 7.01 Å", "energy_meV_per_magnetic_atom": 28}, {"order": "spins opposed in all of the Ni–Ni pairs at 3.48 Å, all at 5.95 Å and none at 7.01 Å", "energy_meV_per_magnetic_atom": 31}]}, "structure": {"cell": {"a": 6.962, "b": 7.014, "c": 9.615}, "sites": [["Cu", "4e", 0, 0.25, 0.6323], ["Ni", "4c", 0.25, 0.25, 0.25], ["Ge", "4a", 0, 0, 0], ["S", "8h", 0, 0.0223, 0.2449], ["S", "8i", 0.2403, 0.25, 0.0106]], "relaxed_in": "r²SCAN", "starting_structure": "a calculated one from the Alexandria database"}, "ground_state": {"method": "r²SCAN", "program": "dft", "energy_above_hull_meV_per_atom": 33}, "notes_on_the_results": {"notes": ["By their coarse meshes of k-points, the list's energies can be several meV off.", "The magnetic order is undecided, since the lowest states are too close to rank with confidence. One of them has opposed spins and no net moment, and the values are for another.", "This is the lowest state found from 12 collinear starts. The list's distances and energies, per Ni, are from rougher runs with fewer k-points, on the structure relaxed from parallel spins. With the two compared states relaxed and with the full k-points, the best other state lies 3.4 meV per Ni higher. The list leaves out further states, from +31 up.", "It is a half-metal, with its gap in the minority spin."]}}